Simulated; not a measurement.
{"formula": "EuZnIO6", "space_group": "P312", "property": "band gap", "method": {"name": "HSE06, without phonons or spin–orbit coupling", "program": "dft", "known_error": "We have no test on trivalent europium, whose empty 4f level may set the gap, and in our tests on three chalcogenides of divalent europium, whose gaps start from 4f levels, HSE06 was 1 to 1.5 eV narrower than the measured gap."}, "notes": ["The least direct gap is taken within one spin.", "HSE06's band edges were sought on its k-mesh, at points where the ground state's bands lie at or near their edges, and where its own levels pointed to a narrower gap. So a place that symmetry doesn't fix is usually taken from those bands, and is only rough.", "Spin–orbit coupling, which is left out, splits a partly filled f shell, and may change this gap markedly.", "Coordinates of k are in the reciprocal axes of the conventional cell.", "The remaining notes are on the crystal's structure and ground state.", "r²SCAN puts Eu's filled 4f levels too high, which narrows the gap of a compound of divalent Eu or closes it, and its volume can be 5% too small. It also binds trivalent Eu too weakly, by about 0.6 eV for each Eu atom beyond its usual error, in our test against measurement.", "r²SCAN can choose the wrong magnetic order, or give one to a crystal that really has none."], "caution": "The crystal's structure or ground state is in some doubt; see the notes after the results.", "structure": {"cell": {"a": 5.205, "c": 4.961}, "sites": [["Eu", "1a", 0, 0, 0], ["Zn", "1d", "1/3", "2/3", 0.5], ["I", "1f", "2/3", "1/3", 0.5], ["O", "6l", 0.377, 0.0291, 0.716]], "relaxed_in": "r²SCAN", "starting_structure": "a guess, made by putting other elements into another crystal's structure, and relaxing or resizing it with learned potentials"}, "values": {"band_gap_eV": 2.68, "gap_type": "indirect", "valence_top_at": "near k = (0.37, 0.25, 0.22)", "conduction_bottom_at": "near k = (0.39, −0.2, 0.24)", "least_direct_gap_eV": 2.75, "least_direct_gap_at": "near k = (0.39, 0.22, 0.04)", "band_gap_with_spin_orbit_eV": null}, "ground_state": {"method": "r²SCAN", "program": "dft", "energy_above_hull_meV_per_atom": 0, "band_gap_eV": 0.23, "band_gap_with_spin_orbit_eV": 0.25, "magnetic_order": "ferromagnetic"}, "notes_on_the_results": {"notes": ["Both edges belong to the majority spin.", "HSE06 with spin–orbit coupling isn't set up here for magnets. The change that the coupling makes in r²SCAN would leave a gap of 2.69 eV, but what it does to this partly filled shell there needn't hold in HSE06.", "The remaining notes are on the crystal's structure and ground state.", "Its Eu has a moment of about 6 μB, which marks it as trivalent, or nearly so. The real trivalent ion has no moment in its ground state, since its orbital moment, which is left out here, cancels its spin. r²SCAN also puts its one empty majority-spin 4f level at or just above the Fermi level, which closes any real gap or makes it far too narrow.", "A distortion to a lower symmetry strains the crystal by up to 0.6% and shifts atoms by up to 0.01 Å, which is averaged out in the structure that is given."]}, "run_times": {"this_property": ["HSE06 single point with band energies (9 atoms, 64 k-points, bands at 7 k-points, spin-polarised): 27 s on 16 vCPUs (AMD EPYC)."]}}